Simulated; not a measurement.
{"formula": "Ca4Ta2O9", "space_group": "P2_1/c", "property": "band gap", "method": {"name": "HSE06, without phonons or spin–orbit coupling, but for the values that name the coupling", "program": "dft", "known_error": "In our tests on 35 oxides of early transition metals to which it gave over 4 eV, HSE06's gap was always wider than the measured one, mostly an edge of absorption, by 1.0 eV on average."}, "notes": ["The change that spin–orbit coupling makes to the gap is from HSE06 made self-consistent with it.", "Coordinates of k are in the reciprocal axes of the conventional cell."], "values": {"band_gap_eV": 5.61, "gap_type": "indirect, but nearly direct", "valence_top_at": "zone-boundary point k = (0.5, 0.5, −0.5)", "conduction_bottom_at": "Γ", "least_direct_gap_eV": 5.62, "least_direct_gap_at": "Γ", "band_gap_with_spin_orbit_eV": 5.57, "least_direct_gap_with_spin_orbit_eV": 5.58}, "structure": {"cell": {"a": 9.807, "b": 5.519, "c": 17.045, "beta": 124.04}, "sites": [["Ca", "2a", 0, 0, 0], ["Ca", "2d", 0.5, 0, 0.5], ["Ca", "4e", 0.0463, 0.0195, 0.3951], ["Ca", "4e", 0.2854, 0.5032, 0.7709], ["Ca", "4e", 0.3773, 0.0183, 0.0715], ["Ta", "4e", 0.174, 0.5079, 0.3358], ["Ta", "4e", 0.3322, 0.5105, 0.1642], ["O", "4e", 0.0458, 0.6989, 0.7498], ["O", "4e", 0.1226, 0.6153, 0.4238], ["O", "4e", 0.1719, 0.1701, 0.5533], ["O", "4e", 0.198, 0.7037, 0.6293], ["O", "4e", 0.2236, 0.0923, 0.735], ["O", "4e", 0.2637, 0.2102, 0.4037], ["O", "4e", 0.378, 0.6783, 0.3987], ["O", "4e", 0.4434, 0.6182, 0.1069], ["O", "4e", 0.48, 0.2088, 0.2175]], "relaxed_in": "r²SCAN", "starting_structure": "a calculated one from the Materials Project"}, "ground_state": {"method": "r²SCAN", "program": "dft", "energy_above_hull_meV_per_atom": 0, "band_gap_eV": 4.52, "band_gap_with_spin_orbit_eV": 4.47, "magnetic_order": "none"}, "run_times": {"this_property": ["HSE06 single point with band energies (60 atoms, 8 k-points, bands at 3 k-points): 3.1 min on 32 vCPUs (AMD EPYC).", "HSE06 single point with band energies (60 atoms, 6 k-points, bands at 1 k-point): 5.8 min on 16 vCPUs (Intel Xeon).", "HSE06+SOC single point with band energies (60 atoms, 6 k-points, bands at 1 k-point): 24 min on 32 vCPUs (Intel Xeon).", "Together these used 16 vCPU-hours."]}}